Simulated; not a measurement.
{"property": "XPS core-level shifts at a defect", "host": "monoclinic ZrO₂", "formula": "ZrO2", "space_group": "P2_1/c", "defect": "Mg on a site of Zr next to Si on a site of Zr", "symbol": "Mg_Zr–Si_Zr(-2)", "charge": -2, "series": ["Core-level shifts of Mg in monoclinic ZrO₂", "Core-level shifts of Si in monoclinic ZrO₂", "Core-level shifts of the host's atoms around a guest on a site of Zr next to Si on a site of Zr in monoclinic ZrO₂"], "method": "Every value is calculated by DFT, and not measured, in the plane-wave PAW program VASP 6.6.1. The cell has 144 sites, on a lattice from r²SCAN in our DFT code, with one mean-value k-point, a cutoff of 410 eV and the PAW files Mg_GW, O, Si_GW and Zr_sv. The start is the lowest state of this charge in an earlier search of many sites, shapes and spins, in r²SCAN and HSE06. Its relaxation is in the meta-GGA r²SCAN, as a closed shell. That state's bonds, charges and core levels are used to choose at most three atoms, within 5.5 Å of the defect. On that structure, r²SCAN, the screened hybrid HSE06 and the GGA PBEsol give each one's binding energy as the difference of two total energies (ΔSCF), without and with a whole core hole. Its electron leaves the cell, the valence electrons relax, and the atoms and the other core electrons are held. The hole has no spin, and there is no spin–orbit coupling. Such an energy holds a constant of the PAW file, so only its shift is given, from a reference in the same supercell. Our own code aligns each cell with the perfect one by its far atoms' core levels, and takes out the potential of a charged defect's images, as Kumagai and Oba's point charges (Phys. Rev. B 89, 195205) in the crystal's calculated static permittivity. Bader charges are from critic2, with the smooth valence density summed in the whole density's basins, so they can differ from all-electron ones. The warm-ups start from neutral atoms' density, which in a charged cell draws a harmless warning from VASP's mixer (BRMIX).", "definitions": "A positive shift is to a higher binding energy. It's that between two peaks of one sample, with one Fermi level, in the limit of few defects. A defect that moves the Fermi level also moves all the peaks together, which isn't counted. A charged defect's own potential is counted, with no screening by free carriers or by a nearby defect of the other sign. The initial-state part is from the Kohn–Sham core level in the ground state, and the screening part is the rest, which is negative where the electrons screen the hole better than at the reference. The final state is the one that an SCF with a closed shell reached, and there are no satellites, widths or intensities. Few atoms lie beside a dilute defect, so a shift doesn't show that its peak could be seen. A small v is a vacancy.", "lab_check": "This method missed its lab check, whose mark was a mean miss of 25%. On 36 shifts of a host's atom with one or two known bonds changed, r²SCAN's mean miss was 0.63 eV, or 56% of the measured shifts' mean size (59% in HSE06 and 52% in PBEsol). Of the 34 that were measured at 0.3 eV or more, it gave 33 the right sign and 1 almost no shift, but it gave the smaller shift of Si–H in silicon the wrong sign. All are lines of O, C, Si, Ge or As, so no metal's line was checked, and none was measured at a lone defect in a bulk crystal. They are of the same bond at a surface, at an interface or in a film, where its strain, screening and charge differ. Our shift was too large in 13 of the 14 where our defect was charged (mostly O–H), and too small in 15 of the 22 where it was neutral. On 6 shifts between two forms of a guest, mostly in heavily doped or implanted samples, r²SCAN's mean miss was 2.55 eV (89%), with every sign right. Most of that miss is from two shifts in SiO₂ between forms of opposite charge, which it made about 2.5 times too large.", "known_error": "In our tests in r²SCAN, a cell about twice as large moved 35 shifts at 16 charged defects by a mean 0.02 eV (1.5% of their mean size) and at most 0.08, and 12 shifts at 6 neutral ones by a mean 0.04 eV (6%) and at most 0.15, at a deep defect in silicon. A cutoff of 600 eV with harder PAW files for the light elements moved 20 shifts by a mean 0.01 eV (0.7%). Like atoms' core levels in the perfect cells differ by up to 0.04 eV, and mostly by under 0.01, so a shift of under 0.1 eV means little. Searching 61 defects again, with three times the random moves, found a lower state at 7 of their 183 stable charges (4%).", "notes": ["In our test on one pair of gas molecules, the frozen core of this PAW file for Mg made the Mg 2p shift 13% larger than all-electron ΔSCF's in PySCF.", "In our tests on a few gas molecules, the frozen core of this PAW file for Si made Si 2p shifts about 10% larger than all-electron ΔSCF's in PySCF with bonds to F or Cl, and about 20% with bonds to O."], "lines": [{"line": "Mg 2p", "atom": "Mg1", "which": "the defect's own Mg", "neighbours_in_r²SCAN": "7 O at 2.01 to 2.43 Å and 1 Si at 2.87 Å", "Bader_charge_in_r²SCAN_e": 1.7, "against": "the line of Mg_Zr(-2) in the same crystal", "shift_eV": {"r²SCAN": 0.04, "HSE06": 0.05, "PBEsol": 0.02}, "agreement_between_methods": "The three methods agree that it's within 0.1 eV of zero. They span 0.03 eV.", "parts_in_r²SCAN_eV": {"initial_state": 0.05, "screening": -0.01}, "alignment_and_images_included_in_r²SCAN_eV": -0.05, "reference_sites_in_r²SCAN": [{"neighbours": "7 O at 2.02 to 2.52 Å", "Bader_charge_e": 1.71}]}, {"line": "Si 2p", "atom": "Si2", "which": "the defect's own Si", "neighbours_in_r²SCAN": "4 O at 1.64 to 1.73 Å and 1 Mg at 2.87 Å", "Bader_charge_in_r²SCAN_e": 3.15, "against": "the line of Si_Zr(0) in the same crystal", "shift_eV": {"r²SCAN": -0.66, "HSE06": -0.7, "PBEsol": -0.62}, "agreement_between_methods": "The three methods agree on the sign. They span 0.08 eV, or 12% of their mean size.", "parts_in_r²SCAN_eV": {"initial_state": -0.7, "screening": 0.04}, "alignment_and_images_included_in_r²SCAN_eV": -0.41, "reference_sites_in_r²SCAN": [{"neighbours": "4 O at 1.64 to 1.71 Å", "Bader_charge_e": 3.15}]}, {"line": "O 1s", "atom": "O4", "which": "the O whose bonds the defect changes most, or one of several such, which is on or near a site of its own, 1.6 Å from the nearest part of the defect", "neighbours_in_r²SCAN": "1 Si at 1.64 Å, 1 Mg at 2.01 Å and 1 Zr at 2.07 Å", "Bader_charge_in_r²SCAN_e": -1.51, "against": "the line of O on the same kind of site in the perfect crystal", "shift_eV": {"r²SCAN": 0.36, "HSE06": 0.33, "PBEsol": 0.31}, "shift_from_the_mean_line_of_all_its_sites_eV": {"r²SCAN": 0.13, "HSE06": 0.08, "PBEsol": 0.08}, "agreement_between_methods": "The three methods agree on the sign. They span 0.05 eV, or 15% of their mean size.", "parts_in_r²SCAN_eV": {"initial_state": -0.34, "screening": 0.7}, "alignment_and_images_included_in_r²SCAN_eV": -0.48, "reference_sites_in_r²SCAN": [{"share": 0.5, "neighbours": "4 Zr at 2.15 to 2.27 Å", "Bader_charge_e": -1.36, "shift_from_the_mean_eV": 0.22}, {"is_this_atom's": true, "share": 0.5, "neighbours": "3 Zr at 2.05 to 2.16 Å", "Bader_charge_e": -1.3, "shift_from_the_mean_eV": -0.22}]}], "structure_in_r²SCAN": {"shape": "One Mg lies on a 7-fold site of Zr, with 7 O at 2.01 to 2.43 Å and 1 Si at 2.87 Å. One Si lies 0.80 Å from a 7-fold site of Zr, with 4 O at 1.64 to 1.73 Å and 1 Mg at 2.87 Å. Those two atoms are 2.87 Å apart.", "largest_force_eV_per_Å": 0.03, "triplet_above_the_closed_shell_at_this_structure_and_k_point_eV": 4.25, "nearest_and_most_shifted_atoms": {"columns": "atom, x, y and z (Å from the defect's middle), Bader charge (e), and initial-state shift (eV; Mg 2p, O 1s, Si 2p and Zr 3d) from its own site in the perfect crystal, or for one of the defect's own atoms from its reference", "rows": ["Mg1 0.997 -0.412 0.949 +1.70 +0.05", "Si2 -0.997 0.412 -0.949 +3.15 -0.70", "O3 -0.115 -0.951 -1.147 -1.51 -0.33", "O4 -0.507 0.859 0.553 -1.51 -0.34", "O5 -0.411 1.495 -2.046 -1.50 +0.13", "O6 -2.618 0.933 -0.620 -1.51 +0.07", "O7 -0.246 -1.928 1.564 -1.34 -0.86", "O8 1.657 1.079 2.279 -1.38 -0.72", "O9 2.408 -1.492 -0.190 -1.40 -0.62", "O10 2.149 -1.521 2.515 -1.38 -0.71", "O11 2.100 1.219 -0.432 -1.34 -0.57", "O12 -2.757 -1.694 -0.094 -1.30 -0.74", "Zr13 -1.908 2.209 1.256 +2.64 -0.23", "O14 -2.787 1.214 -3.250 -1.30 -0.82", "O15 -2.296 -1.540 -2.926 -1.29 -0.89", "Zr16 0.508 -2.567 3.410 +2.64 -0.45", "Zr17 -1.912 -3.023 1.246 +2.63 -0.61"]}, "references": {"Mg_Zr(-2)": "One Mg lies on a 7-fold site of Zr, with 7 O at 2.02 to 2.52 Å.", "Si_Zr(0)": "One Si lies 0.75 Å from a 7-fold site of Zr, with 4 O at 1.64 to 1.71 Å."}, "primitive_cell_Å": ["5.1534 0.0000 -0.0098", "0.0000 5.2249 0.0000", "-0.8617 0.0000 5.2606"], "supercell_matrix": [[-1, -2, -1], [1, -2, 1], [-2, 1, 1]], "nearest_image_Å": 12.5}, "run_times": ["r²SCAN relaxation in VASP, with core levels and a triplet's single point, 3 runs (144 atoms): 619 to 1,178 s each on 16 vCPUs (AMD EPYC, Intel Xeon).", "r²SCAN relaxation of the perfect cell in VASP, with core levels and Bader charges (144 atoms): 405 s on 16 vCPUs (AMD EPYC).", "r²SCAN single point in VASP, and its Bader charges in critic2, 4 runs (144 atoms): 195 to 312 s each on 16 vCPUs (AMD EPYC, Intel Xeon).", "r²SCAN single points without a core hole and with each, in VASP, from a semilocal warm-up, 4 runs (144 atoms): 296 to 948 s each on 16 vCPUs (AMD EPYC).", "HSE06 single point without a core hole, in VASP, from a semilocal warm-up, 4 runs (144 atoms): 838 to 1,351 s each on 16 vCPUs (AMD EPYC, Intel Xeon).", "HSE06 single point with a core hole, in VASP, from a semilocal warm-up, 7 runs (144 atoms): 1,084 to 1,462 s each on 16 vCPUs (AMD EPYC, Intel Xeon).", "PBEsol single points without a core hole and with each, in VASP, from a semilocal warm-up, 4 runs (144 atoms): 213 to 523 s each on 16 vCPUs (AMD EPYC, Intel Xeon).", "PBEsol single point without a core hole, in VASP, from a semilocal warm-up (144 atoms): 140 s on 16 vCPUs (AMD EPYC)."]}